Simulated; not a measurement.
{"formula": "Ba2LaPt4Sn3", "space_group": "P-4m2", "property": "Bader charges", "method": {"name": "r²SCAN, with Bader's analysis of the density", "program": "our DFT code", "known_error": "In our tests on over 100 crystals, our DFT code's and VASP's mean charges of an element differed by 0.01 e in the median, and by about 0.3 e at most, in perchlorates, where our DFT code's match a calculation with all the electrons."}, "notes": ["Sites are numbered by element in the order of the structure's list, and are given only where an element's atoms differ by 0.05 e or more.", "A Bader charge is not an oxidation state: in a salt it's usually smaller, and in an alloy it also counts how the atoms share the space.", "Our own script averages the atoms' charges, and gives any maximum of the density on a bond between two like atoms of a non-metal or metalloid to those atoms.", "Electrons between the atoms, as in an electride, count as an atom's unless the density has a maximum there.", "The values leave out spin–orbit coupling."], "values": {"mean_charges_e": {"Ba": 1.29, "La": 1.43, "Pt": -1.25, "Sn": 0.34}, "charges_of_unlike_sites_e": {"Pt1": -1.03, "Pt2": -1.09, "Pt3": -1.45, "Sn1": -0.04, "Sn2": 0.52}, "mean_basin_volumes_Å3": {"Ba": 26.4, "La": 22.1, "Pt": 28.3, "Sn": 22.8}}, "structure": {"cell": {"a": 4.819, "c": 11.045}, "sites": [["Ba", "2g", 0, 0.5, 0.2711], ["La", "1a", 0, 0, 0], ["Pt", "1c", 0.5, 0.5, 0.5], ["Pt", "1d", 0, 0, 0.5], ["Pt", "2g", 0, 0.5, 0.8574], ["Sn", "1b", 0.5, 0.5, 0], ["Sn", "2g", 0, 0.5, 0.6141]], "relaxed_in": "r²SCAN", "starting_structure": "a calculated one from the Alexandria database"}, "ground_state": {"method": "r²SCAN", "program": "our DFT code", "energy_above_hull_meV_per_atom": 77, "magnetic_order": "none"}, "run_times": {"this_property": ["Our DFT code, r²SCAN single point with Bader charges (10 atoms, 384 k-points): 91 s on 4 vCPUs (Intel Xeon)."]}}